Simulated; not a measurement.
{"formula": "Sc3Zr2Sb3", "space_group": "P6_3/mcm", "property": "optical response and colour of a metal", "method": {"name": "r²SCAN", "program": "dft", "known_error": "In our tests on 21 metals, its reflectance near 633 nm missed the measured one by 4 percentage points in the median, but by 19 to 28 in copper, TiN and AuAl₂, and in an earlier test by 38 in VN."}, "notes": ["The spectrum is that of independent particles, without local fields or spin–orbit coupling. The free electrons' damping isn't calculated, but taken as 0.1 eV. The transitions between bands are smeared by 0.1 eV, and their lifetimes, which would smooth peaks and dips, are left out.", "A reflectance is a flat surface's at normal incidence, and the colour is that of its mirror reflection in daylight. They and ε are means over polarisations. The film is free-standing and has that mean ε, and the sunlight is AM1.5G. The sphere is far smaller than the wavelength, and a value for a range is a mean over photon energy. The dip is the lowest clear local minimum from 390 to 750 nm, and its place is only rough.", "The lowest plasmon is taken as the first energy at which ε₁ rises through zero with an ε₂ under 2, or under 5 if that zero is sharp. The strongest peak of energy loss can lie far higher. Over 8 eV ε₁ often grazes zero, so the plasmon can be many eV wide, and another zero could have counted. Its energy hasn't been tested against measurement."], "structure": {"cell": {"a": 8.508, "c": 5.831}, "sites": [["Sc", "6g", 0.256, 0, 0.25], ["Zr", "4d", "1/3", "2/3", 0], ["Sb", "6g", 0.6182, 0, 0.25]], "relaxed_in": "r²SCAN", "starting_structure": "a calculated one from the Alexandria database"}, "values": {"unscreened_plasma_energy_of_free_electrons_eV": 3.04, "least_unscreened_plasma_energy_over_polarisations_eV": 2.57, "polarisation_of_plasmon_and_onset": "along c", "lowest_plasmon_eV": 16.32, "interband_onset_eV": null, "reflectance_percent": {"450 nm": 39, "550 nm": 42, "633 nm": 42, "650 nm": 41}, "permittivity_at_633_nm": {"ε1": 3.8, "ε2": 13}, "dip_in_reflectance": {"wavelength_nm": 400, "reflectance_percent": 36}, "interband_ε2": {"0.5 eV": 39, "0.75 eV": 29, "1 eV": 33, "1.25 eV": 27, "1.5 eV": 16, "2 eV": 13, "3 eV": 11, "5 eV": 11}, "colour_CIELAB": {"L*": 71, "a*": -1, "b*": 3, "C*": 3}, "sunlight_absorbed_by_an_opaque_piece_percent": 50, "daylight_through_a_10_nm_film_percent": 35, "width_of_hyperbolic_range_eV": 0.0, "absorption_of_a_small_sphere_in_water_um2_per_um3": {"400 to 700 nm": 16, "700 to 1350 nm": 7.4}, "mean_interband_ε2_from_800_to_2500_nm": 28}, "ground_state": {"method": "r²SCAN", "program": "dft", "energy_above_hull_meV_per_atom": 0, "magnetic_order": "none"}, "notes_on_the_results": {"notes": ["The free electrons' plasma energy is 3.04 eV (2.6 across c and 3.8 along c). The plasmon is given for light polarised along c, where the crystal conducts best. That polarisation's ε₁ first rises through zero at 0.93 eV, but with an ε₂ of 22 that is too damped to count as a plasmon. The lowest zero that is sharp, or has little loss, is the plasmon at 16.32 eV.", "For light polarised along c, the ε₂ of the transitions between bands is already over 1 at 0.3 eV, the lowest energy that is looked at, so no onset is given. A clear window, in which it stays under 1 just above the plasmon, is looked for only where the plasmon lies under 5 eV.", "At 633 nm, depending on the polarisation, it reflects 43% across c and 39% along c, a contrast of 4 points.", "The absorption of a small sphere of it in water has no strong, clear peak between 0.5 and 5 eV, but rises to 41 μm² per μm³ by 5 eV. The sphere's plasmon needs ε₁ near −3.5 and a small ε₂.", "From 4.09 eV to 5.47 eV, ε₁ is negative for one polarisation and positive for another, and that is the widest of several such stretches. But to count as hyperbolic it has to be larger in size than ε₂ in both, and no such range is 0.05 eV wide. Within that stretch it comes nearest at 4.44 eV, where ε is 5.2 + 10i across c and −3.2 + 11i along c."]}, "run_times": {"this_property": ["r²SCAN single point with independent-particle optics (16 atoms, 200 k-points, 256 bands, k·p interpolation between the k-points): 3.6 min on 4 vCPUs (AMD EPYC)."]}}